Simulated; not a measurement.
{"formula": "Sr2Pd3Zn4Ga", "space_group": "P-4m2", "property": "Bader charges", "method": {"name": "r²SCAN, with Bader's analysis of the density", "program": "our DFT code", "known_error": "In our tests on over 100 crystals, our DFT code's and VASP's mean charges of an element differed by 0.01 e in the median, and by about 0.3 e at most, in perchlorates, where our DFT code's match a calculation with all the electrons."}, "notes": ["Sites are numbered by element in the order of the structure's list, and are given only where an element's atoms differ by 0.05 e or more.", "A Bader charge is not an oxidation state: in a salt it's usually smaller, and in an alloy it also counts how the atoms share the space.", "Our own script averages the atoms' charges, and gives any maximum of the density on a bond between two like atoms of a non-metal or metalloid to those atoms.", "Electrons between the atoms, as in an electride, count as an atom's unless the density has a maximum there."], "structure": {"cell": {"a": 4.366, "c": 10.434}, "sites": [["Sr", "2g", 0, 0.5, 0.2483], ["Pd", "1a", 0, 0, 0], ["Pd", "2g", 0, 0.5, 0.6255], ["Zn", "1c", 0.5, 0.5, 0.5], ["Zn", "1d", 0, 0, 0.5], ["Zn", "2g", 0, 0.5, 0.8705], ["Ga", "1b", 0.5, 0.5, 0]], "relaxed_in": "r²SCAN", "starting_structure": "a calculated one from the Alexandria database"}, "values": {"mean_charges_e": {"Sr": 1.4, "Pd": -0.91, "Zn": 0.04, "Ga": -0.24}, "charges_of_unlike_sites_e": {"Pd1": -0.77, "Pd2": -0.98, "Zn1": 0.16, "Zn2": 0.17, "Zn3": -0.09}, "mean_basin_volumes_Å3": {"Sr": 18.8, "Pd": 24.4, "Zn": 16.9, "Ga": 20.4}}, "ground_state": {"method": "r²SCAN", "program": "our DFT code", "energy_above_hull_meV_per_atom": 60, "magnetic_order": "none"}, "run_times": {"this_property": ["Our DFT code, r²SCAN single point with Bader charges (10 atoms, 432 k-points): 31 s on 4 vCPUs (AMD EPYC)."]}}